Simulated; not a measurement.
{"material": "amorphous SiO₂/largely crystalline HfO₂ with an oxide layer of Pm, at 10.9×10¹⁴ cations/cm²", "family": "thinner and thicker dipole layers between amorphous silica and largely crystalline hafnia", "design": {"dopant": "Pm", "codopant": null, "share": 50, "cations": 12}, "added_cations_1e14_per_cm2": {"Pm": 10.88}, "method": "Learned potentials made this structure. NEP89 quenched the two films, and PET-MAD relaxed them, and then, with every mass set to 25 u, melted the middle of the stack at 5000 K, held it at 3200 K for 4.5 ps, cooled it to 1400 K in 9 ps and then to 100 K, and relaxed it. r²SCAN in our DFT code at 500 eV (PAW, Γ point, dipole correction) then relaxed it for up to 12 steps, towards 0.12 eV/Å. Atoms tagged 0 stayed where the potentials put them, and those tagged 2 moved as one body. The undoped stacks' and crystalline oxides' values were calculated beforehand in our DFT code, with the same PAW files. A threshold shift is the vacuum step of a blank, which is the same stack with a layer of HfO₂, less this stack's. The learned potential is poor for open 4f shells, so it melted La in place of Pm, and only the DFT relaxation tells the two apart. There Pm is trivalent, with its 4f electrons held in the core, so their levels are left out of the gap. The blank's layer has as many cations as this one. What HSE06 adds to the blank is taken from a blank with eight. No cell was tested for whether bonds still join the silica to the hafnia.", "check_against_measurements": "At this dose the method failed its check. With La, Al and Y, mean shifts from the blank were 0.37 V off, where predicting no shift gives 0.29, though the three came out in the measured order. From the stack with no layer, which wasn't the check's zero, they were 0.20 V off. The measured values were interpolated or scaled from other doses, and the other elements and quantities are unchecked at this one. No measured shift was compared for Pm.", "limits": "There is no silicon channel, gate metal or fixed charge, and the layer was put at the interface by hand. The potentials have no explicit long-range electrostatics. PET-MAD's energies favour large dipoles more than r²SCAN's do, so it probably exaggerates differences between layers. The slab's free faces can set its gap. The melt's height is fixed by an assumed volume for each oxide, which the added thickness mostly repeats.", "note": "This is one small glass. Its step scatters from glass to glass by 0.6 to 1.2 V, depending on the layer, so only the mean of many is a prediction. A state's shares are as our DFT code divides it among the atoms, and another division would give other shares.", "caution": "Some of these results are doubtful; see the notes after them.", "zero_of_the_shifts": "The blank only adds HfO₂ to HfO₂, which should shift nothing, yet its vacuum step lies 0.41 ± 0.05 V from that of the stack with no layer, for an unknown cause. So the zero of these shifts is unsure by about that much, and those from the blank were mostly more negative than the measured ones.", "threshold_shift_of_all_cells_V": {"mean": -0.833, "standard_error": 0.078, "cells": 128, "mean_from_the_stack_with_no_layer": -0.423}, "r2SCAN": {"vacuum_step_hafnia_less_silica_eV": -0.014, "slab_gap_eV": 3.205, "highest_filled_state_shares": {"Si": 0.01, "O": 0.94, "Hf": 0.01, "Pm": 0.04}, "lowest_empty_state_shares": {"Si": 0.41, "O": 0.58, "Hf": 0.0, "Pm": 0.01}, "threshold_shift_V": -1.599, "largest_force_left_eV_per_angstrom": 0.055, "dopants": {"Pm": {"effective_coordination_number": 5.59, "oxygen_bond_angstrom": 2.376, "share_of_its_oxygens_on_Si": 0.53, "share_of_its_oxygens_on_Hf": 0.39}}, "Si_O_Si_bridges": 37, "oxygens_on_one_Si": 21, "O_O_bonds": 0}, "structure_from_the_learned_potentials": {"cell_angstrom": [10.5, 10.5, 31.0], "elements": "Si O Si O O Si Si O Si O O O O Si O Si O O O O Si O Si O O Si Si Si O O O O Si O O Si O O O Si O O O Si O Si O O O O O O O Si Si O O O O O O O Si Si Si O Si O O Si O O Hf Hf Hf Hf Hf O O O Hf Hf O Hf Hf O O O O O O Hf O O O O O O Hf Hf O Hf O O O O O O Hf O O O Hf O Hf O Hf Hf O O O O O Hf O Hf O O O O O Hf Hf O Hf Hf O O O O O O O O O Pm O Pm O O Pm Pm O Pm O Pm O O Pm Pm O Pm O Pm O O O Pm O O O O O Pm", "tags": "111100101001000000000101111000010101001010100010101100110001111111110011222122222111221121121212111112121112121222121121221212121221122121112122111111111111111111111111111111", "positions_angstrom": [[7.035, 4.788, 9.106], [4.18, 4.786, 12.353], [3.113, 0.845, 10.915], [6.577, 1.284, 12.607], [0.617, 8.298, 5.853], [5.634, 7.336, 8.533], [9.527, 3.089, 14.766], [6.863, 6.361, 8.983], [10.22, 7.729, 11.225], [8.092, 10.269, 7.929], [0.619, 5.64, 5.988], [4.969, 7.937, 9.855], [3.835, 1.949, 5.362], [0.667, 4.243, 6.818], [4.625, 6.351, 7.707], [8.202, 0.136, 6.334], [4.425, 3.103, 7.604], [7.179, 9.641, 5.522], [0.771, 4.534, 8.417], [8.822, 2.155, 8.563], [4.677, 1.736, 8.442], [6.898, 4.025, 10.416], [8.435, 2.931, 7.196], [2.389, 8.551, 9.737], [0.45, 9.838, 15.439], [2.971, 5.633, 11.684], [7.775, 7.735, 13.092], [1.352, 7.004, 6.448], [7.817, 1.752, 6.211], [5.42, 7.312, 5.361], [9.778, 3.491, 6.496], [10.298, 8.999, 10.197], [3.579, 0.453, 6.005], [6.569, 9.717, 15.763], [2.006, 3.444, 6.386], [3.673, 8.398, 10.719], [9.753, 10.49, 5.854], [1.272, 7.04, 8.082], [3.442, 7.254, 11.854], [5.799, 8.831, 5.927], [8.756, 7.327, 11.804], [2.869, 7.014, 5.9], [3.894, 9.91, 11.314], [7.788, 0.97, 8.977], [6.238, 1.427, 8.766], [0.658, 9.84, 6.35], [7.19, 9.247, 12.665], [2.009, 0.063, 5.796], [3.221, 6.849, 17.169], [0.725, 9.852, 7.959], [7.93, 0.43, 10.491], [0.659, 8.092, 12.482], [3.978, 0.544, 7.583], [3.627, 3.347, 6.208], [1.96, 5.884, 16.667], [1.652, 0.421, 10.268], [5.976, 8.555, 7.52], [4.214, 4.76, 5.609], [7.401, 4.099, 7.719], [9.21, 2.829, 19.748], [2.006, 1.011, 18.035], [3.937, 1.76, 9.869], [5.813, 10.025, 17.193], [1.216, 5.885, 9.255], [7.751, 0.251, 12.144], [2.598, 5.558, 10.061], [1.133, 9.576, 9.492], [1.659, 4.583, 17.59], [4.566, 9.791, 5.444], [4.319, 6.324, 6.104], [2.883, 1.619, 12.268], [0.118, 6.4, 10.323], [6.884, 4.436, 24.107], [9.472, 2.683, 25.206], [4.221, 9.685, 25.199], [5.079, 6.538, 18.009], [9.474, 9.682, 25.203], [8.325, 0.936, 25.631], [5.475, 6.184, 23.623], [2.753, 6.185, 23.818], [1.638, 4.436, 24.11], [5.298, 6.23, 21.495], [2.481, 5.443, 15.152], [10.485, 2.753, 21.481], [9.471, 6.181, 25.205], [5.515, 4.438, 25.582], [6.657, 2.687, 19.859], [1.304, 4.428, 21.931], [0.265, 7.938, 25.572], [4.692, 4.528, 18.185], [9.332, 4.442, 21.643], [1.638, 7.936, 24.102], [9.447, 8.092, 21.256], [8.323, 4.436, 25.634], [6.13, 6.183, 16.346], [0.264, 4.431, 25.58], [9.436, 0.576, 18.39], [1.418, 0.928, 21.919], [2.703, 8.048, 20.568], [2.442, 0.886, 19.952], [7.804, 4.28, 17.94], [6.887, 7.931, 24.104], [3.924, 2.184, 20.318], [2.751, 2.688, 23.822], [6.257, 0.948, 21.961], [4.168, 7.931, 21.968], [4.23, 4.528, 21.586], [0.226, 2.678, 23.624], [5.402, 2.821, 21.477], [8.005, 6.182, 23.812], [4.037, 6.655, 19.847], [5.472, 2.694, 23.622], [6.888, 0.936, 24.104], [2.75, 9.686, 23.81], [0.07, 9.747, 21.56], [5.514, 0.937, 25.571], [8.003, 1.014, 19.67], [5.542, 9.565, 21.508], [8.325, 7.928, 25.631], [1.449, 6.46, 20.06], [8.0, 2.687, 23.817], [3.074, 7.939, 25.629], [9.316, 0.811, 21.341], [4.221, 2.687, 25.208], [6.711, 7.834, 21.891], [1.635, 0.935, 24.104], [7.145, 9.681, 20.19], [3.074, 0.934, 25.63], [0.653, 6.823, 16.379], [0.223, 9.687, 23.618], [5.515, 7.936, 25.575], [7.972, 7.804, 19.889], [7.952, 4.424, 20.039], [3.074, 4.439, 25.639], [4.223, 6.186, 25.208], [0.038, 6.149, 21.425], [5.474, 9.681, 23.615], [4.593, 0.507, 16.754], [1.337, 9.548, 19.991], [6.715, 4.511, 21.827], [0.23, 6.181, 23.625], [9.18, 6.062, 19.735], [0.265, 0.931, 25.578], [7.997, 9.683, 23.822], [6.555, 6.275, 19.69], [8.854, 10.007, 16.334], [1.678, 5.213, 12.536], [8.579, 6.115, 16.782], [3.832, 8.802, 14.706], [8.434, 3.683, 13.737], [0.847, 0.189, 13.376], [6.408, 3.692, 12.832], [1.228, 2.611, 19.914], [2.482, 9.75, 16.504], [0.423, 2.545, 14.1], [0.327, 6.325, 14.066], [9.956, 4.41, 15.674], [5.151, 2.926, 14.74], [2.767, 4.457, 19.752], [4.941, 0.323, 14.22], [6.808, 0.612, 17.963], [0.117, 2.565, 17.711], [6.552, 6.685, 13.18], [5.934, 2.972, 17.167], [9.164, 0.435, 12.855], [5.349, 8.649, 17.928], [8.692, 7.614, 14.453], [2.731, 3.228, 14.064], [2.724, 0.925, 14.801], [8.389, 8.136, 17.994], [1.364, 7.975, 22.075], [9.005, 1.969, 15.854], [3.907, 9.872, 20.325], [4.644, 6.796, 14.515]]}, "structure_after_r2SCAN": {"cell_angstrom": [10.5, 10.5, 31.0], "elements": "Si O Si O O Si Si O Si O O O O Si O Si O O O O Si O Si O O Si Si Si O O O O Si O O Si O O O Si O O O Si O Si O O O O O O O Si Si O O O O O O O Si Si Si O Si O O Si O O Hf Hf Hf Hf Hf O O O Hf Hf O Hf Hf O O O O O O Hf O O O O O O Hf Hf O Hf O O O O O O Hf O O O Hf O Hf O Hf Hf O O O O O Hf O Hf O O O O O Hf Hf O Hf Hf O O O O O O O O O Pm O Pm O O Pm Pm O Pm O Pm O O Pm Pm O Pm O Pm O O O Pm O O O O O Pm", "tags": "111100101001000000000101111000010101001010100010101100110001111111110011222122222111221121121212111112121112121222121121221212121221122121112122111111111111111111111111111111", "positions_angstrom": [[6.91, 4.776, 9.073], [4.037, 4.802, 12.28], [3.067, 0.881, 10.894], [6.305, 1.343, 12.473], [0.617, 8.298, 5.853], [5.634, 7.336, 8.533], [9.362, 3.43, 14.384], [6.863, 6.361, 8.983], [10.044, 7.79, 11.05], [8.092, 10.269, 7.929], [0.619, 5.64, 5.988], [4.918, 7.953, 9.825], [3.835, 1.949, 5.362], [0.667, 4.243, 6.818], [4.625, 6.351, 7.707], [8.202, 0.136, 6.334], [4.425, 3.103, 7.604], [7.179, 9.641, 5.522], [0.771, 4.534, 8.417], [8.822, 2.155, 8.563], [4.677, 1.736, 8.442], [6.54, 3.983, 10.317], [8.435, 2.931, 7.196], [2.333, 8.596, 9.717], [0.196, 10.078, 15.092], [2.866, 5.679, 11.606], [7.566, 7.752, 12.793], [1.352, 7.004, 6.448], [7.817, 1.752, 6.211], [5.42, 7.312, 5.361], [9.778, 3.491, 6.496], [10.161, 9.047, 10.024], [3.579, 0.453, 6.005], [6.364, 10.088, 15.389], [2.006, 3.444, 6.386], [3.625, 8.442, 10.68], [9.753, 10.49, 5.854], [1.272, 7.04, 8.082], [3.347, 7.298, 11.816], [5.799, 8.831, 5.927], [8.543, 7.396, 11.492], [2.869, 7.014, 5.9], [3.86, 9.957, 11.253], [7.788, 0.97, 8.977], [6.238, 1.427, 8.766], [0.658, 9.84, 6.35], [7.038, 9.291, 12.455], [2.009, 0.063, 5.796], [3.116, 7.271, 16.785], [0.725, 9.852, 7.959], [7.939, 0.52, 10.515], [0.463, 8.224, 12.289], [3.978, 0.544, 7.583], [3.627, 3.347, 6.208], [1.9, 6.242, 16.312], [1.564, 0.445, 10.326], [5.976, 8.555, 7.52], [4.214, 4.76, 5.609], [7.401, 4.099, 7.719], [9.115, 3.292, 19.161], [1.762, 1.414, 17.514], [3.876, 1.777, 9.827], [5.663, 10.33, 16.862], [1.167, 5.898, 9.236], [7.55, 0.336, 12.141], [2.579, 5.608, 9.987], [1.074, 9.608, 9.5], [1.584, 4.908, 17.174], [4.566, 9.791, 5.444], [4.319, 6.324, 6.104], [2.873, 1.706, 12.224], [0.029, 6.43, 10.24], [6.771, 4.896, 23.52], [9.359, 3.143, 24.619], [4.108, 10.145, 24.612], [4.995, 6.874, 17.574], [9.361, 10.142, 24.616], [8.212, 1.396, 25.044], [5.362, 6.644, 23.036], [2.64, 6.645, 23.231], [1.525, 4.896, 23.523], [5.188, 6.668, 20.951], [2.462, 5.758, 14.817], [10.377, 3.223, 20.91], [9.358, 6.641, 24.618], [5.402, 4.898, 24.995], [6.55, 3.149, 19.292], [1.206, 4.888, 21.354], [0.152, 8.398, 24.985], [4.537, 4.9, 17.757], [9.231, 4.911, 21.06], [1.525, 8.396, 23.515], [9.341, 8.555, 20.617], [8.21, 4.896, 25.047], [5.992, 6.636, 15.875], [0.151, 4.891, 24.993], [9.286, 0.968, 17.889], [1.336, 1.355, 21.333], [2.612, 8.488, 20.007], [2.339, 1.335, 19.39], [7.595, 4.737, 17.386], [6.774, 8.391, 23.517], [3.81, 2.66, 19.728], [2.638, 3.148, 23.235], [6.141, 1.409, 21.378], [4.061, 8.396, 21.408], [4.127, 4.962, 21.072], [0.113, 3.138, 23.037], [5.284, 3.276, 20.899], [7.892, 6.642, 23.225], [3.9, 7.023, 19.363], [5.359, 3.154, 23.036], [6.775, 1.396, 23.517], [2.638, 10.146, 23.224], [-0.034, 10.195, 20.959], [5.401, 1.397, 24.984], [7.899, 1.47, 19.155], [5.446, 10.014, 20.925], [8.212, 8.388, 25.044], [1.343, 6.89, 19.483], [7.887, 3.147, 23.23], [2.961, 8.399, 25.042], [9.237, 1.296, 20.804], [4.108, 3.147, 24.621], [6.595, 8.28, 21.317], [1.522, 1.395, 23.517], [7.117, 10.149, 19.697], [2.961, 1.394, 25.043], [0.583, 7.152, 16.003], [0.11, 10.147, 23.031], [5.402, 8.396, 24.988], [7.838, 8.273, 19.253], [7.84, 4.889, 19.472], [2.961, 4.899, 25.052], [4.11, 6.646, 24.621], [-0.084, 6.63, 20.812], [5.361, 10.141, 23.028], [4.277, 0.571, 16.494], [1.243, 9.972, 19.389], [6.616, 4.949, 21.264], [0.117, 6.641, 23.038], [9.052, 6.52, 19.13], [0.152, 1.391, 24.991], [7.884, 10.143, 23.235], [6.457, 6.676, 19.17], [8.629, 10.517, 15.852], [1.534, 5.255, 12.378], [8.418, 6.553, 16.275], [3.533, 9.095, 14.403], [8.199, 3.86, 13.364], [0.629, 0.577, 13.201], [6.154, 3.689, 12.658], [1.142, 3.075, 19.375], [2.162, 10.018, 16.172], [0.256, 2.845, 13.724], [0.278, 6.551, 13.831], [9.813, 4.805, 15.195], [4.916, 3.091, 14.563], [2.644, 4.881, 19.311], [4.594, 0.584, 14.079], [6.594, 1.06, 17.504], [0.026, 2.93, 17.274], [6.284, 6.787, 12.856], [5.837, 3.364, 16.834], [8.843, 0.568, 13.059], [5.476, 8.954, 17.726], [8.53, 7.559, 14.11], [2.58, 3.476, 13.884], [2.387, 1.251, 14.651], [8.322, 8.593, 17.384], [1.249, 8.438, 21.486], [8.902, 2.373, 15.552], [3.799, 10.331, 19.768], [4.448, 7.114, 14.208]]}, "notes_on_the_results": {"known_limit": "Where our DFT code holds a lanthanide's 4f shell in the core, it uses pslibrary's PAW files with an added f projector. That projector was set by agreement with VASP, so a repeat in VASP isn't wholly independent. "}, "run_times": ["melt and quench of 2 cells with the learned potential PET-MAD, 64 runs (174 atoms): 4,081 to 6,000 s each on 4 vCPUs (AMD EPYC).", "r²SCAN relaxation in our DFT code, 128 runs (174 atoms): 169 to 997 s each on 16 vCPUs (AMD EPYC, Intel Xeon).", "HSE06 single point in our DFT code, 4 runs (174 atoms): 548 to 1,548 s each on 16 vCPUs (AMD EPYC, Intel Xeon)."]}